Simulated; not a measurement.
{"subject": "A step of wet etching: the Si–H bond of Si(GeH₃)₃–H, attacked in water by H₂O₂ with F⁻, as an oxidant, with 3 further water molecules", "context": "The cluster is a free molecule that stands for one site of SiGe, with no lattice to hold it. The etchant is met in buffered HF with H₂O₂. Clusters and etchants are crossed systematically, so this needn't be a workable etch, and one step's rate isn't a film's etch rate.", "cluster_smiles": "[GeH3][Si:1]([GeH3])([GeH3])[H:2]", "etchant_smiles": "[OH:3][OH:4].[F-]", "numbered_atoms": "1 is the centre, 2 leaves it, and 3 or an atom like it attacks, and parts from 4. Protons on N, O, S and halogens are free to move, so the names are of the starting forms.", "total_charge": -1, "method": {"search": "A learned potential (OrbMol-v2), with a correction for the solvent that we fitted to DFT, searched at random for the complexes, intermediates and saddles, with protons passing directly or by way of the other molecules. It kept only paths on which the named etchant breaks the named bond, though a water may bind the centre too, and which leave the cluster's other bonds whole. So an attack by another of the molecules, on another bond or on a capping group may be faster. Most of that search ran on a quicker network that we taught to copy the potential, which then refined the lowest. All structures are closed shells, so no path by way of radicals, or of the solid's own electrons and holes, was searched.", "structures_and_vibrations": "B3LYP-D4 in PySCF, in a C-PCM continuum of water with SMD's radii (but at least 2 Å for metals), then converged the lowest candidates, followed each saddle downhill to both its ends by relaxations in short steps, and gave the vibrations, by differences of its forces. Its basis is def2-SVP on H to F, and def2-TZVP on heavier atoms without the main groups' f functions, with diffuse functions on N, chalcogens and halogens. Every structure, vibration and energy here is from DFT or beyond. ", "energies": "Final energies are single points by PySCF, in the def2-TZVPD basis with density fitting, in SMD's continuum of water at 25 °C, with SMD18's radii for Br and I and at least 2 Å for each metal. Elements past Kr have def2's scalar-relativistic core potentials, and there is no other relativity, no spin–orbit coupling and no counterpoise correction. The second continuum is C-PCM, with 1.2 times the van der Waals radii (1.32 Å for H, and at least 2.4 Å for metals) and no surface tensions. The values in a vacuum are on the same structures. There most ions with two or more negative charges don't bind their last electrons, which only the basis holds in. CCSD(T) is a composite estimate of its basis limit in a vacuum, with ωB97M-V's solvation energy added: Hartree–Fock in quadruple zeta, MP2's correlation extrapolated from triple and quadruple zeta (both by PySCF), and Psi4's DLPNO-CCSD(T) less its local MP2 in triple zeta, with its normal cut-offs, but for a tight one on pairs and looser ones on triples. The bases are jun-cc-pV(n+d)Z for H, B to F and Al to Cl, cc-pwCVnZ for the d block, and aug-cc-pwCVnZ less its highest diffuse shell for the heavier p block, with core potentials from Cu on. The d block's outer cores and the heavier p block's d shells are correlated, and other cores are frozen. On 14 small reactions of ours, the local approximation was 0.014 eV (0.6% of their mean size) from canonical CCSD(T) on average, and at most 0.04 eV (3%), and bound every complex a little too weakly.", "charges_and_bond_orders": "Charges, Wiberg's bond orders (both in intrinsic atomic orbitals) and frontier levels are ωB97M-V's in SMD. Atoms are numbered by their lines in that point's own structure, and angles are in degrees.", "free_energies": "A free energy adds to each method's energy the zero-point and thermal terms of a rigid rotor and harmonic oscillator, with Grimme's free-rotor entropy for soft modes, at 1 mol/L. Each state is the lowest arrangement that was found for it, with no symmetry number or entropy of conformers, so values are for one bond. Changes of conformer and of hydrogen bonds, the moves of protons away from an intermediate's centre or within the reactants' and products' complexes, and a metal's uptake of water are all taken to be fast.", "barriers_and_rates": "The barrier is the largest rise in free energy along the path, from the separate reactants, their complex, or any intermediate that is reached before that rise's top. B3LYP-D4, with estimated thermal terms, judges which minima off the path are so reached. But where such a minimum seemed deep enough to raise the barrier, and its way in lay within about 30 kJ/mol of that top, ωB97M-V at 25 °C settles it for all methods. Every method's barrier is along the path that is lowest by ωB97M-V, which needn't be its own lowest. Rates are Eyring's, with no tunnelling or recrossing. The continuum is that of pure water at 25 °C at every temperature, which is a rough stand-in for a hot or concentrated bath, and its own entropy is counted in the energy. Bringing molecules together costs a gas's entropy here, so a barrier from the separate reactants probably grows too fast with temperature, by roughly 15 kJ/mol in 100 K, and these rates give no reliable activation energy."}, "known_errors": "These calculations missed their check against measurements, in every method. On 31 measured rates of molecules in water, ωB97M-V's barriers are 13 kJ/mol (17%) off on average, which is over a hundredfold in rate. It orders 49 of 53 clearly different pairs of molecules' rates rightly, but its differences are about as far off as the measured ones are large. Against 19 etch rates of Si, Ge and their compounds, each taken as one site's barrier, it's 27 kJ/mol (30%) off, and orders only 16 of 21 clear pairs rightly, so it doesn't predict selectivities. Its 22 activation energies are 30 kJ/mol (51%) too low on average. No molecule tested an oxidation, fluoride's attack on Si, or any bond of Si or Ge but Si–O, and nothing tested HfO₂, ZrO₂, a low-k film or any III–V compound but AlN. For Si–Si and Si–H bonds, ωB97M-V's barriers are 4 kJ/mol (5%) off on average against five etch rates of silicon, in baths with no oxidant. In our oxidations by peroxides, ωB97M-V is on average 14 kJ/mol (about 12% of the barrier) above CCSD(T) at 100 highest saddles whose O–O is over 1.7 Å, by up to 49, but on average level with it at 292 shorter ones. So a barrier with a long O–O is probably too high, and its choice between two mechanisms with unlike O–O lengths is unreliable. The products' complex is the lowest oxidised form that was found, which may lie further steps beyond the last saddle. In our own tests, three new searches in place of the one, with an earlier and less thorough way of following them up, moved 102 barriers by 4 kJ/mol (6%) on average, 13 of them by over 10, and by at most 26. Converging and vibrating the structures again in a triple-zeta basis on every atom moved 21 smaller cases' barriers by 1.2 kJ/mol (1.4%) on average, and by at most 4. The forces leave out the grid's response. Adding it, on a finer grid, moved 34 structures' free energies by 0.3 kJ/mol on average (0.4% of a typical barrier), and by at most 3.", "separate_reactants": {"about": "The zero of every level is the cluster alone at 1 mol/L, and the etchant together with its waters at 1 mol/L, each in the continuum. That leaves out the coming together of F⁻ and H₂O₂ from a dilute bath, whose free energy is −6 kJ/mol by ωB97M-V at 1 mol/L, from three waters round each. The etchant's waters are arranged as in a further search, for forms with fewer hydrogen bonds, whose softer vibrations lower the free energy. ", "cluster": {"centre": "Si2", "centre's_charge": 0.14, "centre's_neighbours": [{"atoms": "Si2–H8", "group": "H, which leaves", "length_ang": 1.49, "bond_order": 0.96, "charge": -0.1}, {"atoms": "Si2–Ge1", "group": "GeH₃", "length_ang": 2.39, "bond_order": 0.99, "charge": 0.24, "angle_from_the_leaving_atom": 109}, {"atoms": "Si2–Ge3", "group": "GeH₃", "length_ang": 2.391, "bond_order": 0.99, "charge": 0.24, "angle_from_the_leaving_atom": 109}, {"atoms": "Si2–Ge4", "group": "GeH₃", "length_ang": 2.39, "bond_order": 0.99, "charge": 0.24, "angle_from_the_leaving_atom": 109}], "highest_filled_eV": -9.488, "lowest_empty_eV": 1.269}, "etchant_with_its_waters": {"molecules": "H₂O₂ + F⁻ + 3 H₂O", "highest_filled_eV": -10.671, "imaginary_modes_counted_as_real_per_cm": ["10i"]}}, "mechanism": "oxidation in several steps", "lowest_path_found": [{"point": "the reactants' complex", "molecules": "Ge₃SiH₁₀ + H₂O₂ + F⁻ + 3 H₂O", "free_energy_at_25_C_kJ_per_mol": {"ωB97M-V": 40.0, "PBE0-D3(BJ)": 36.6, "r²SCAN-D4": 36.8, "LC-ωPBE-D3(BJ)": 40.5, "ωB97M-V in C-PCM": 52.2}, "energy_without_thermal_terms_by_ωB97M-V_kJ_per_mol": -36.0, "centre": "Si2", "centre's_charge": 0.13, "centre's_neighbours": [{"atoms": "Si2–H5", "group": "H, which leaves", "length_ang": 1.491, "bond_order": 0.96, "charge": -0.1}, {"atoms": "Si2–Ge1", "group": "GeH₃", "length_ang": 2.39, "bond_order": 1.0, "charge": 0.24, "angle_from_the_leaving_atom": 109}, {"atoms": "Si2–Ge3", "group": "GeH₃", "length_ang": 2.392, "bond_order": 0.99, "charge": 0.24, "angle_from_the_leaving_atom": 108}, {"atoms": "Si2–Ge4", "group": "GeH₃", "length_ang": 2.392, "bond_order": 0.99, "charge": 0.24, "angle_from_the_leaving_atom": 108}]}, {"point": "saddle 1", "what": "Between the two ends of its descents, Si2–F8 forms.", "unstable_mode_per_cm": "104i", "that_mode_mostly_changes": ["Si2–F8"], "free_energy_at_25_C_kJ_per_mol": {"ωB97M-V": 73.6, "PBE0-D3(BJ)": 76.9, "r²SCAN-D4": 72.8, "LC-ωPBE-D3(BJ)": 84.1, "ωB97M-V in C-PCM": 64.7}, "energy_without_thermal_terms_by_ωB97M-V_kJ_per_mol": -4.1, "centre": "Si2", "centre's_charge": 0.34, "centre's_neighbours": [{"atoms": "Si2–H5", "group": "H, which leaves", "length_ang": 1.481, "bond_order": 0.93, "charge": -0.13}, {"atoms": "Si2–Ge1", "group": "GeH₃", "length_ang": 2.463, "bond_order": 0.86, "charge": 0.08, "angle_from_the_leaving_atom": 95}, {"atoms": "Si2–Ge3", "group": "GeH₃", "length_ang": 2.386, "bond_order": 0.97, "charge": 0.23, "angle_from_the_leaving_atom": 119}, {"atoms": "Si2–Ge4", "group": "GeH₃", "length_ang": 2.386, "bond_order": 0.97, "charge": 0.21, "angle_from_the_leaving_atom": 120}, {"atoms": "Si2–F8", "group": "F", "length_ang": 2.151, "bond_order": 0.17, "charge": -0.7, "hydrogen_bonds_accepted": 1, "angle_from_the_leaving_atom": 81}]}, {"point": "intermediate 1", "what": "an adduct", "molecules": "Ge₃SiH₁₀F⁻ + H₂O₂ + 3 H₂O", "free_energy_at_25_C_kJ_per_mol": {"ωB97M-V": 62.6, "PBE0-D3(BJ)": 65.4, "r²SCAN-D4": 61.7, "LC-ωPBE-D3(BJ)": 77.3, "ωB97M-V in C-PCM": 51.2}, "energy_without_thermal_terms_by_ωB97M-V_kJ_per_mol": -13.2, "centre": "Si2", "centre's_charge": 0.48, "centre's_neighbours": [{"atoms": "Si2–H5", "group": "H, which leaves", "length_ang": 1.487, "bond_order": 0.9, "charge": -0.15}, {"atoms": "Si2–Ge1", "group": "GeH₃", "length_ang": 2.545, "bond_order": 0.75, "charge": 0.0, "angle_from_the_leaving_atom": 88}, {"atoms": "Si2–Ge3", "group": "GeH₃", "length_ang": 2.39, "bond_order": 0.96, "charge": 0.2, "angle_from_the_leaving_atom": 121}, {"atoms": "Si2–Ge4", "group": "GeH₃", "length_ang": 2.393, "bond_order": 0.95, "charge": 0.18, "angle_from_the_leaving_atom": 123}, {"atoms": "Si2–F8", "group": "F", "length_ang": 1.877, "bond_order": 0.29, "charge": -0.66, "hydrogen_bonds_accepted": 1, "angle_from_the_leaving_atom": 87}]}, {"point": "saddle 2", "what": "Between the two ends of its descents, H5–O6 forms, Si2–H5 breaks, O6–O7 breaks and H26 moves from O10 to O7.", "unstable_mode_per_cm": "707i", "that_mode_mostly_changes": ["H5–O6", "Si2–H5", "O6–O7"], "free_energy_at_25_C_kJ_per_mol": {"ωB97M-V": 149.5, "PBE0-D3(BJ)": 133.6, "r²SCAN-D4": 99.8, "LC-ωPBE-D3(BJ)": 177.7, "ωB97M-V in C-PCM": 141.6}, "energy_without_thermal_terms_by_ωB97M-V_kJ_per_mol": 77.4, "centre": "Si2", "centre's_charge": 0.51, "centre's_neighbours": [{"atoms": "Si2–H5", "group": "H, which leaves", "length_ang": 1.629, "bond_order": 0.59, "charge": -0.21}, {"atoms": "Si2–Ge1", "group": "GeH₃", "length_ang": 2.4, "bond_order": 0.93, "charge": 0.19, "angle_from_the_leaving_atom": 86}, {"atoms": "Si2–Ge3", "group": "GeH₃", "length_ang": 2.398, "bond_order": 0.93, "charge": 0.19, "angle_from_the_leaving_atom": 85}, {"atoms": "Si2–Ge4", "group": "GeH₃", "length_ang": 2.4, "bond_order": 0.93, "charge": 0.19, "angle_from_the_leaving_atom": 86}, {"atoms": "Si2–F8", "group": "F", "length_ang": 1.77, "bond_order": 0.36, "charge": -0.69, "hydrogen_bonds_accepted": 0, "angle_from_the_leaving_atom": 179}], "other_changing_bonds": [{"atoms": "H5–O6", "length_ang": 1.692, "bond_order": 0.15}, {"atoms": "O6–O7", "length_ang": 1.666, "bond_order": 0.8}]}, {"point": "the products' complex", "molecules": "Ge₃SiH₁₀O + F⁻ + 4 H₂O", "free_energy_at_25_C_kJ_per_mol": {"ωB97M-V": -367.7, "PBE0-D3(BJ)": -366.8, "r²SCAN-D4": -371.4, "LC-ωPBE-D3(BJ)": -364.7, "ωB97M-V in C-PCM": -372.2}, "energy_without_thermal_terms_by_ωB97M-V_kJ_per_mol": -448.9, "centre": "Si2", "centre's_charge": 0.65, "centre's_neighbours": [{"atoms": "Si2–H5", "group": "H(O), which leaves", "length_ang": 3.1, "bond_order": 0, "charge": 0.38}, {"atoms": "Si2–Ge1", "group": "GeH₃", "length_ang": 2.392, "bond_order": 0.96, "charge": 0.21}, {"atoms": "Si2–Ge3", "group": "GeH₃", "length_ang": 2.4, "bond_order": 0.94, "charge": 0.19}, {"atoms": "Si2–Ge4", "group": "GeH₃", "length_ang": 2.4, "bond_order": 0.94, "charge": 0.18}, {"atoms": "Si2–O6", "group": "OH", "length_ang": 1.659, "bond_order": 0.77, "charge": -0.91, "hydrogen_bonds_accepted": 0}], "imaginary_modes_counted_as_real_per_cm": ["5i"]}], "barrier": {"at_25_C_kJ_per_mol": {"ωB97M-V": 149.5, "PBE0-D3(BJ)": 133.6, "r²SCAN-D4": 99.8, "LC-ωPBE-D3(BJ)": 177.7, "ωB97M-V in C-PCM": 141.6}, "range_over_the_methods_kJ_per_mol": 77.9, "that_range_as_percent_of_ωB97M-V's_barrier": 52, "by_ωB97M-V_it_runs": "from the separate reactants to saddle 2", "its_parts_by_ωB97M-V_kJ_per_mol": {"energy_in_a_vacuum": 12.9, "the_continuum": 64.5, "zero_point_energy": 3.8, "thermal_enthalpy": -4.7, "minus_T_times_entropy": 73.1}, "the_same_rise_by_the_structures'_B3LYP-D4_kJ_per_mol": 146.1}, "rates": [{"celsius": 25, "barrier_by_ωB97M-V_kJ_per_mol": 149.5, "log10_of_the_rate_per_second_with_1_mol_per_L_of_etchant_with_its_parts_together": {"ωB97M-V": -13.4, "PBE0-D3(BJ)": -10.6, "r²SCAN-D4": -4.7, "LC-ωPBE-D3(BJ)": -18.3, "ωB97M-V in C-PCM": -12.0}}, {"celsius": 80, "barrier_by_ωB97M-V_kJ_per_mol": 162.1, "log10_of_the_rate_per_second_with_1_mol_per_L_of_etchant_with_its_parts_together": {"ωB97M-V": -11.1, "PBE0-D3(BJ)": -8.8, "r²SCAN-D4": -3.8, "LC-ωPBE-D3(BJ)": -15.3, "ωB97M-V in C-PCM": -9.9}}], "another_path": {"mechanism": "oxidation in several steps", "points": ["the reactants' complex", {"point": "saddle 3", "what": "Between the two ends of its descents, Si2–O7 forms, H22 moves from O7 to O9 and H24 moves from O9 to F8.", "unstable_mode_per_cm": "247i", "that_mode_mostly_changes": ["O9–H24", "O7–H22", "F8–H24", "O9–H22", "Si2–O7"], "free_energy_at_25_C_kJ_per_mol": {"ωB97M-V": 96.0, "PBE0-D3(BJ)": 91.6, "r²SCAN-D4": 79.7, "LC-ωPBE-D3(BJ)": 103.7, "ωB97M-V in C-PCM": 84.2}, "energy_without_thermal_terms_by_ωB97M-V_kJ_per_mol": 30.0, "centre": "Si2", "centre's_charge": 0.3, "centre's_neighbours": [{"atoms": "Si2–H5", "group": "H, which leaves", "length_ang": 1.484, "bond_order": 0.93, "charge": -0.12}, {"atoms": "Si2–Ge1", "group": "GeH₃", "length_ang": 2.389, "bond_order": 0.98, "charge": 0.23, "angle_from_the_leaving_atom": 118}, {"atoms": "Si2–Ge3", "group": "GeH₃", "length_ang": 2.459, "bond_order": 0.86, "charge": 0.1, "angle_from_the_leaving_atom": 97}, {"atoms": "Si2–Ge4", "group": "GeH₃", "length_ang": 2.392, "bond_order": 0.97, "charge": 0.22, "angle_from_the_leaving_atom": 119}, {"atoms": "Si2–O7", "group": "O(O)", "length_ang": 2.298, "bond_order": 0.16, "charge": -0.5, "hydrogen_bonds_accepted": 2, "angle_from_the_leaving_atom": 80}], "other_changing_bonds": [{"atoms": "O7–H22", "length_ang": 1.385, "bond_order": 0.28}, {"atoms": "F8–H24", "length_ang": 1.12, "bond_order": 0.43}, {"atoms": "O9–H22", "length_ang": 1.085, "bond_order": 0.57}, {"atoms": "O9–H24", "length_ang": 1.233, "bond_order": 0.4}], "other_imaginary_modes_counted_as_real_per_cm": ["9i"]}, {"point": "intermediate 2", "what": "an adduct", "molecules": "Ge₃SiH₁₁O₂⁻ + HF + 3 H₂O", "free_energy_at_25_C_kJ_per_mol": {"ωB97M-V": 91.1, "PBE0-D3(BJ)": 89.7, "r²SCAN-D4": 77.8, "LC-ωPBE-D3(BJ)": 106.8, "ωB97M-V in C-PCM": 74.7}, "energy_without_thermal_terms_by_ωB97M-V_kJ_per_mol": 17.1, "centre": "Si2", "centre's_charge": 0.45, "centre's_neighbours": [{"atoms": "Si2–H5", "group": "H, which leaves", "length_ang": 1.492, "bond_order": 0.9, "charge": -0.15}, {"atoms": "Si2–Ge1", "group": "GeH₃", "length_ang": 2.395, "bond_order": 0.95, "charge": 0.18, "angle_from_the_leaving_atom": 118}, {"atoms": "Si2–Ge3", "group": "GeH₃", "length_ang": 2.559, "bond_order": 0.72, "charge": -0.01, "angle_from_the_leaving_atom": 89}, {"atoms": "Si2–Ge4", "group": "GeH₃", "length_ang": 2.407, "bond_order": 0.93, "charge": 0.18, "angle_from_the_leaving_atom": 123}, {"atoms": "Si2–O7", "group": "O(O)", "length_ang": 1.908, "bond_order": 0.36, "charge": -0.52, "hydrogen_bonds_accepted": 2, "angle_from_the_leaving_atom": 90}]}, {"point": "saddle 4", "what": "Between the two ends of its descents, H5–O7 forms, Si2–H5 breaks, O6–O7 breaks and H21 moves from F8 to O6.", "unstable_mode_per_cm": "688i", "that_mode_mostly_changes": ["H5–O7", "F8–H21", "O6–O7", "O6–H21"], "free_energy_at_25_C_kJ_per_mol": {"ωB97M-V": 151.8, "PBE0-D3(BJ)": 132.0, "r²SCAN-D4": 95.3, "LC-ωPBE-D3(BJ)": 177.9, "ωB97M-V in C-PCM": 136.6}, "energy_without_thermal_terms_by_ωB97M-V_kJ_per_mol": 84.9, "centre": "Si2", "centre's_charge": 0.49, "centre's_neighbours": [{"atoms": "Si2–H5", "group": "H, which leaves", "length_ang": 1.56, "bond_order": 0.66, "charge": -0.1}, {"atoms": "Si2–Ge1", "group": "GeH₃", "length_ang": 2.481, "bond_order": 0.81, "charge": 0.09, "angle_from_the_leaving_atom": 88}, {"atoms": "Si2–Ge3", "group": "GeH₃", "length_ang": 2.396, "bond_order": 0.94, "charge": 0.18, "angle_from_the_leaving_atom": 122}, {"atoms": "Si2–Ge4", "group": "GeH₃", "length_ang": 2.401, "bond_order": 0.94, "charge": 0.17, "angle_from_the_leaving_atom": 125}, {"atoms": "Si2–O7", "group": "O(O)", "length_ang": 1.812, "bond_order": 0.46, "charge": -0.55, "hydrogen_bonds_accepted": 1, "angle_from_the_leaving_atom": 62}], "other_changing_bonds": [{"atoms": "H5–O7", "length_ang": 1.752, "bond_order": 0.19}, {"atoms": "O6–O7", "length_ang": 1.687, "bond_order": 0.71}, {"atoms": "O6–H21", "length_ang": 1.131, "bond_order": 0.49}, {"atoms": "F8–H21", "length_ang": 1.228, "bond_order": 0.34}]}, "the products' complex"], "barrier_at_25_C_kJ_per_mol": {"ωB97M-V": 151.8, "PBE0-D3(BJ)": 132.0, "r²SCAN-D4": 95.3, "LC-ωPBE-D3(BJ)": 177.9, "ωB97M-V in C-PCM": 136.6}}, "net_reaction": {"about": "That bond's reaction with the neutral reagent, between separate molecules in the continuum with no explicit water, each at 1 mol/L but for water, which is pure. The path's own products may differ from these, as by taking up water. Against eight measured equilibria, ωB97M-V's net reactions are 28 kJ/mol (109%) too favourable for the four in which HF replaces a borate's OH, and 6 (47%) off on average for the rest.", "smiles": "OO + [GeH3][SiH]([GeH3])[GeH3] >> O + O[Si]([GeH3])([GeH3])[GeH3]", "free_energy_at_25_C_kJ_per_mol": {"ωB97M-V": -396.9, "PBE0-D3(BJ)": -390.2, "r²SCAN-D4": -393.1, "LC-ωPBE-D3(BJ)": -397.0, "CCSD(T)": -407.9, "ωB97M-V in C-PCM": -394.5}, "energy_without_thermal_terms_by_ωB97M-V_kJ_per_mol": -412.3}, "other_saddles_or_held_points": {"about": "These are the structures' own B3LYP-D4 energies, with no thermal terms, above the reactants' complex. None is on the paths above.", "list": [{"between": ["the reactants' complex", "the products' complex"], "is_a_saddle": true, "energy_kJ_per_mol": 112.8, "changing_bonds_ang": ["Si–H 1.62", "Si–O 2.86", "O–O 1.82"]}]}, "starts_in_the_search": 7637, "series": ["Si–H, with H or GeH₃ on the centre, in which what changes is the number of GeH₃ groups on the centre", "Si–H, with OH or GeH₃ on the centre, in which what changes is the number of GeH₃ groups on the centre", "Si–H, with F or GeH₃ on the centre, in which what changes is the number of GeH₃ groups on the centre", "Si–H, with SiH₃ or GeH₃ on the centre, in which what changes is the number of GeH₃ groups on the centre", "M–H with three M′H₃ groups, in which what changes is the elements M and M′", "Si(GeH₃)₃–H with each etchant"], "structures_ang": {"the separate cluster": ["Ge -1.909 -0.690 0.993", "Si -0.333 0.466 -0.381", "Ge 1.278 1.575 0.994", "Ge 0.770 -1.084 -1.828", "H -2.629 0.277 1.957", "H -1.181 -1.755 1.840", "H -2.979 -1.405 0.141", "H -1.051 1.481 -1.202", "H 0.602 2.580 1.951", "H 2.040 0.540 1.848", "H 2.310 2.343 0.141", "H 1.814 -0.373 -2.716", "H 1.503 -2.151 -0.988", "H -0.236 -1.806 -2.750"], "the reactants' complex": ["Ge 0.030 -3.171 0.392", "Si 1.823 -1.723 -0.241", "Ge 1.614 -1.132 -2.550", "Ge 1.833 0.197 1.186", "H 3.113 -2.448 -0.067", "O -0.874 3.404 1.340", "O -1.057 4.040 0.054", "F -2.545 1.500 1.235", "O -1.719 0.432 -0.970", "O -2.233 -0.622 2.737", "O 0.170 2.274 -1.586", "H -0.011 -4.448 -0.474", "H -1.318 -2.437 0.216", "H 0.143 -3.593 1.873", "H 2.495 0.087 -2.894", "H 0.156 -0.795 -2.913", "H 2.063 -2.313 -3.439", "H 2.588 -0.112 2.497", "H 0.399 0.618 1.544", "H 2.531 1.392 0.501", "H -1.558 2.656 1.323", "H -0.545 3.443 -0.560", "H -2.064 0.811 -0.111", "H -1.445 -0.473 -0.758", "H -1.854 -1.285 2.140", "H -2.343 0.189 2.170", "H 1.042 2.003 -1.261", "H -0.433 1.510 -1.386"], "saddle 1": ["Ge 0.843 2.607 1.159", "Si -0.710 1.133 -0.057", "Ge -2.630 2.546 -0.149", "Ge 0.584 0.964 -2.054", "H -0.664 0.046 0.947", "O -0.589 -3.020 -1.450", "O -1.411 -2.577 -0.352", "F -2.078 -0.245 -0.984", "O -0.216 -2.546 2.129", "O 1.945 -2.278 -0.919", "O 2.151 -1.277 1.611", "H 1.348 3.862 0.383", "H 2.160 1.891 1.604", "H 0.276 3.194 2.489", "H -2.338 3.993 0.324", "H -3.770 2.006 0.747", "H -3.197 2.651 -1.584", "H 0.146 -0.137 -3.045", "H 2.084 0.728 -1.744", "H 0.513 2.314 -2.810", "H 0.328 -2.710 -1.202", "H -1.689 -1.634 -0.624", "H -0.628 -2.594 1.231", "H -0.062 -3.468 2.386", "H 2.065 -1.852 -0.032", "H 2.226 -1.605 -1.558", "H 2.026 -0.317 1.668", "H 1.287 -1.675 1.888"], "intermediate 1": ["Ge 0.699 2.539 1.126", "Si -0.892 1.006 -0.137", "Ge -2.626 2.652 -0.130", "Ge 0.568 0.990 -2.033", "H -0.762 0.038 0.984", "O -0.443 -3.033 -1.569", "O -1.323 -2.706 -0.477", "F -2.023 -0.247 -0.958", "O -0.227 -2.667 2.073", "O 2.028 -2.249 -0.876", "O 2.068 -1.231 1.654", "H 1.360 3.760 0.401", "H 1.958 1.767 1.667", "H 0.146 3.197 2.439", "H -2.088 3.992 -0.690", "H -3.109 2.952 1.311", "H -3.890 2.295 -0.954", "H 0.230 -0.048 -3.133", "H 2.046 0.751 -1.633", "H 0.537 2.384 -2.708", "H 0.453 -2.712 -1.258", "H -1.615 -1.774 -0.685", "H -0.590 -2.729 1.158", "H -0.011 -3.579 2.321", "H 2.083 -1.819 0.017", "H 2.323 -1.566 -1.497", "H 1.879 -0.279 1.689", "H 1.221 -1.682 1.899"], "saddle 2": ["Ge -0.300 1.649 -1.415", "Si -1.288 -0.536 -1.514", "Ge -3.455 -0.880 -0.546", "Ge 0.081 -2.425 -2.078", "H -0.746 -0.730 0.010", "O -0.271 -0.449 1.609", "O 0.308 -0.118 3.135", "F -1.895 -0.331 -3.164", "O 2.246 -0.982 0.765", "O 1.041 2.390 2.361", "O 3.242 1.571 0.943", "H -0.789 2.436 -0.170", "H -0.573 2.571 -2.635", "H 1.242 1.570 -1.277", "H -4.668 -0.812 -1.513", "H -3.534 -2.264 0.151", "H -3.730 0.162 0.569", "H 1.588 -2.093 -1.897", "H -0.053 -2.968 -3.526", "H -0.191 -3.622 -1.132", "H 0.631 -0.673 1.242", "H -0.542 -0.157 3.605", "H 2.665 -0.084 0.766", "H 2.223 -1.253 -0.167", "H 0.398 2.616 1.671", "H 0.736 1.510 2.704", "H 2.469 1.936 1.445", "H 3.165 1.964 0.060"], "the products' complex": ["Ge 1.325 -2.643 -1.662", "Si 0.236 -1.587 0.187", "Ge 0.448 -2.968 2.139", "Ge -2.101 -1.368 -0.315", "H 1.536 1.014 -0.886", "O 0.989 -0.125 0.408", "O 1.736 1.813 -1.424", "F 0.047 1.696 1.835", "O -2.047 2.359 0.439", "O 1.556 3.555 0.774", "O -0.947 2.319 -2.146", "H 2.831 -2.850 -1.389", "H 1.189 -1.796 -2.947", "H 0.697 -4.027 -1.935", "H -0.210 -4.346 1.906", "H -0.237 -2.324 3.366", "H 1.930 -3.208 2.506", "H -2.718 -2.774 -0.494", "H -2.350 -0.575 -1.616", "H -2.875 -0.665 0.823", "H 0.586 0.577 1.029", "H 1.768 2.523 -0.743", "H -1.276 2.084 1.009", "H -2.698 1.649 0.542", "H 0.986 4.315 0.587", "H 0.964 2.894 1.228", "H -1.365 2.321 -1.256", "H 0.001 2.136 -1.962"], "saddle 3": ["Ge 1.287 -1.984 1.317", "Si 1.657 0.097 0.204", "Ge 3.931 0.514 1.040", "Ge 0.623 2.054 1.111", "H 1.987 0.055 -1.242", "O -0.476 -1.409 -1.486", "O -0.448 -0.204 -0.669", "F -3.454 0.677 -2.815", "O -1.321 1.486 -2.241", "O -2.446 -0.514 1.068", "O -3.251 -1.636 -1.388", "H 1.914 -1.924 2.732", "H -0.192 -2.387 1.491", "H 1.999 -3.142 0.577", "H 4.018 0.775 2.572", "H 4.631 1.749 0.396", "H 4.923 -0.663 0.795", "H -0.814 2.340 0.627", "H 1.476 3.304 0.791", "H 0.580 1.931 2.652", "H -1.445 -1.610 -1.516", "H -0.908 0.773 -1.536", "H -1.398 2.324 -1.757", "H -2.449 1.092 -2.544", "H -1.640 -0.380 0.490", "H -2.173 -1.182 1.714", "H -3.183 -1.307 -0.464", "H -3.426 -0.827 -1.919"], "intermediate 2": ["Ge 1.316 -2.114 1.292", "Si 1.436 -0.019 0.137", "Ge 3.777 0.426 1.071", "Ge 0.584 1.945 1.238", "H 2.011 0.002 -1.240", "O -0.381 -1.302 -1.552", "O -0.311 -0.185 -0.611", "F -3.530 0.762 -2.708", "O -1.421 1.706 -2.038", "O -2.369 -0.683 1.134", "O -3.103 -1.658 -1.375", "H -0.012 -2.897 1.136", "H 2.452 -3.073 0.856", "H 1.519 -1.885 2.810", "H 4.008 0.400 2.621", "H 4.405 1.809 0.675", "H 4.871 -0.577 0.560", "H 1.256 3.217 0.665", "H 0.981 1.885 2.733", "H -0.944 2.189 1.187", "H -1.352 -1.510 -1.533", "H -0.846 1.867 -2.803", "H -0.946 1.014 -1.476", "H -2.624 1.177 -2.445", "H -1.575 -0.449 0.592", "H -2.748 0.170 1.393", "H -3.382 -0.866 -1.878", "H -3.074 -1.352 -0.441"], "saddle 4": ["Ge -1.010 -3.376 1.581", "Si -0.180 -1.120 0.966", "Ge 0.365 -0.382 3.179", "Ge 1.767 -1.844 -0.239", "H -1.573 -0.834 0.324", "O 0.828 1.606 0.102", "O -0.428 0.482 0.157", "F -0.385 3.626 -0.022", "O -1.774 3.500 -2.248", "O -1.160 0.810 -2.540", "O 1.544 1.187 -2.450", "H -1.373 -4.253 0.345", "H -0.016 -4.245 2.407", "H -2.316 -3.342 2.429", "H -0.902 -0.247 4.060", "H 1.085 0.988 3.222", "H 1.284 -1.405 3.888", "H 1.425 -2.190 -1.710", "H 2.899 -0.789 -0.289", "H 2.370 -3.123 0.389", "H 0.244 2.573 0.047", "H -2.704 3.666 -2.035", "H 0.600 0.997 -2.683", "H -1.287 3.599 -1.386", "H -1.037 0.585 -1.591", "H 1.177 1.434 -0.822", "H 2.010 0.345 -2.566", "H -1.452 1.753 -2.514"]}, "run_times": ["search by a learned potential (OrbMol-v2) plus a model of solvation (28 atoms): 778 s on 32 vCPUs (AMD EPYC).", "convergence of saddles, with the descents to their ends, by B3LYP-D4 in C-PCM water, in PySCF, 5 runs (28 atoms): 484 to 1,459 s each on 16 vCPUs (AMD EPYC, Intel Xeon).", "relaxation of the lowest candidates by B3LYP-D4 in C-PCM water, in PySCF, 5 runs (28 atoms): 67 to 613 s each on 16 vCPUs (AMD EPYC).", "vibrations by B3LYP-D4 in C-PCM water, in PySCF, 8 runs (28 atoms): 706 to 1,105 s each on 32 vCPUs (AMD EPYC, Intel Xeon).", "def2-TZVPD single points in PySCF, in four functionals in SMD water, and in ωB97M-V also in C-PCM and a vacuum, 9 runs (28 atoms): 565 to 864 s each on 8 vCPUs (AMD EPYC).", "search by a learned potential (OrbMol-v2) plus a model of solvation, 3 runs (14 to 15 atoms): 23 to 355 s each on 16 vCPUs (AMD EPYC, Intel Xeon).", "relaxation of the lowest candidates by B3LYP-D4 in C-PCM water, in PySCF, 4 runs (3 to 14 atoms): 17 to 152 s each on 4 vCPUs (AMD EPYC).", "vibrations by B3LYP-D4 in C-PCM water, in PySCF, 2 runs (14 to 15 atoms): 179 to 199 s each on 16 vCPUs (AMD EPYC, Intel Xeon).", "vibrations by B3LYP-D4 in C-PCM water, in PySCF, 3 runs (3 to 14 atoms): 7 to 247 s each on 4 vCPUs (AMD EPYC).", "search by a learned potential (OrbMol-v2) plus a model of solvation, 2 runs (3 to 4 atoms): 10 to 60 s each on 4 vCPUs (AMD EPYC).", "relaxation of the lowest candidates by B3LYP-D4 in C-PCM water, in PySCF (15 atoms): 36 s on 8 vCPUs (AMD EPYC).", "def2-TZVPD single points in PySCF, in four functionals in SMD water, and in ωB97M-V also in C-PCM and a vacuum, 5 runs (3 to 15 atoms): 18 to 213 s each on 4 vCPUs (AMD EPYC)."]}